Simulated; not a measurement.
{"formula": "RhSe2", "space_group": "Pa-3", "property": "relaxed structure and ground state", "method": {"name": "PBEsol", "program": "dft", "in_general": "The crystal is relaxed with density functional theory in a plane-wave PAW code, using PBEsol, a GGA functional, with spin. DFT starts from a learned potential's guess (PET-MAD or PET-OMat) where that lies near the starting structure, and from the starting structure too where the guess goes far. A few collinear magnetic orders are tried wherever a moment survives, and the relaxation keeps the starting symmetry unless such an order lowers it. All this is at 0 K, for perfectly ordered crystals, without zero-point energy, spin–orbit coupling, a Hubbard U or long-range dispersion forces."}, "structure": {"cell": {"a": 5.989}, "sites": [["Rh", "4a", 0, 0, 0], ["Se", "8c", 0.3759, 0.3759, 0.3759]], "relaxed_in": "PBEsol", "starting_structure": "a calculated one from the Materials Project", "before_relaxation": {"space_group": "Pa-3", "cell": {"a": 6.05}, "sites": [["Rh", "4a", 0, 0, 0], ["Se", "8c", 0.3773, 0.3773, 0.3773]]}}, "values": {"volume_Å3_per_atom": 17.9, "density_g_per_cm3": 8.07, "formation_energy_eV_per_atom": -0.46, "band_gap_eV": 0.0, "magnetic_order": "none"}, "notes_on_the_results": {"notes": ["Relaxed RhSe₂: space group Pa-3, 12 atoms in the primitive cell, 17.90 Å³ per atom, 8.07 g/cm³", "Neighbours: Rh has 6 Se at 2.48 Å [RhSe₆ octahedron, angles 85 to 95°]. Se has 3 Rh at 2.48 Å and 1 Se at 2.58 Å.", "Formation energy: −0.460 eV per atom, from fcc Rh (space group Fm-3m) and trigonal Se (space group P3_121).", "Magnetism: no moments. No lower state came from starting with parallel or opposed spins.", "Band gap (PBEsol): none, so it is a metal. The density of states at the Fermi level, averaged over about 0.1 eV, is 0.77 per eV per atom."]}, "run_times": {"this_calculation": ["PBEsol single point, 7 runs (12 atoms): from 5 s (250 k-points, light settings) to 14 s (250 k-points, spin-polarised, light settings) on 4 vCPUs (AMD EPYC), summing to 57 s.", "PBEsol single point, 4 runs (spin-polarised, light settings): from 8 s (24 atoms, 5×5×5 k-mesh) to 26 s (24 atoms, 128 k-points) on 16 vCPUs (AMD EPYC), summing to 73 s.", "PBEsol relaxation (12 atoms, 250 k-points, 5 steps): 19 s on 4 vCPUs (AMD EPYC).", "PBEsol single point with band energies (12 atoms, 250 k-points, bands at 69 k-points): 16 s on 4 vCPUs (AMD EPYC).", "Together these used 26 vCPU-minutes."]}}